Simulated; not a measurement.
{"formula": "HfTiGe4", "space_group": "Amm2", "property": "relaxed structure and formation energy", "method": {"name": "r²SCAN", "program": "dft", "known_error": "On alloys and other crystals with few anions or none in our tests, it missed measured formation enthalpies by 0.05 eV per atom and volumes by 1.5% on average. Its competing phases and elements may have used one too. Put on one zero, their energies agreed within 0.13 meV per atom in nine of ten, but about one magnetic run in fifty ended in another state."}, "notes": ["A learned potential took the relaxation's first steps, and DFT finished it. No distortion of lower symmetry was looked for, except any that an order of spins or orbitals brings, so the crystal may be unstable against one.", "The values with spin–orbit coupling rest on a further run, with no atom moved. All the others leave it out.", "The hull is built from a list of measured and predicted phases of these elements, in the same method. Most of those were relaxed by a learned potential and then loosely by DFT, which in a few left the potential's cell as it was.", "In our tests the cohesive energies of 22 transition metals missed by 0.4 eV per atom on average, and a compound carries its elements' errors in proportion.", "The states at the Fermi level are averaged over about 0.1 eV.", "A label such as Ge1 counts that element's sites, in the structure's order.", "The formation energy is relative to hcp Hf, ω-Ti (lower in r²SCAN than its usual form) and diamond Ge.", "Our list of phases has no other structure of this formula, so none was compared."], "structure": {"cell": {"a": 3.709, "b": 3.725, "c": 14.726}, "sites": [["Hf", "2a", 0, 0, 0], ["Ti", "2b", 0.5, 0, 0.2132], ["Ge", "2a", 0, 0, 0.3533], ["Ge", "2a", 0, 0, 0.6723], ["Ge", "2b", 0.5, 0, 0.5525], ["Ge", "2b", 0.5, 0, 0.8527]], "relaxed_in": "r²SCAN", "before_relaxation": {"source": "a calculated one, made by putting other elements into a structure from the Materials Project or the Crystallography Open Database and relaxing it with the learned potential PET-OMat", "space_group": "Amm2", "cell": {"a": 3.767, "b": 3.762, "c": 14.627}, "sites": [["Hf", "2a", 0, 0, 0], ["Ti", "2b", 0.5, 0, 0.2121], ["Ge", "2a", 0, 0, 0.3517], ["Ge", "2a", 0, 0, 0.6729], ["Ge", "2b", 0.5, 0, 0.55], ["Ge", "2b", 0.5, 0, 0.8525]]}}, "values": {"formation_energy_eV_per_atom": -0.436, "energy_above_hull_meV_per_atom": 52, "cohesive_energy_eV_per_atom": 4.86, "band_gap_eV": 0.0, "states_at_fermi_level_per_eV_per_atom": 0.27, "unenhanced_sommerfeld_coefficient_mJ_per_K2_per_mol_of_atoms": 0.63, "density_g_per_cm3": 8.44, "volume_Å3_per_atom": 16.96, "magnetic_order": "none", "formation_energy_with_spin_orbit_eV_per_atom": -0.435, "band_gap_with_spin_orbit_eV": 0.0, "states_at_fermi_level_with_spin_orbit_per_eV_per_atom": 0.27, "dimensions_of_bonding": 3, "is_polar": true, "nearest_neighbours_Å": {"Ge–Ge": 2.56, "Ti–Ge": 2.7, "Hf–Ge": 2.74}, "neighbours": {"Hf": "10 Ge (4 at 2.74, 4 at 2.85 and 2 at 3.15 Å) and 2 Ti at 3.65 Å", "Ti": "10 Ge (4 at 2.70, 4 at 2.77 and 2 at 3.01 Å) and 2 Hf at 3.65 Å", "Ge1": "4 Ge at 2.63 Å, 2 Ti at 2.77 Å and 2 Hf at 2.85 Å", "Ge2": "2 Ge at 2.56 Å, 4 Ti at 2.70 Å and 2 Hf at 3.15 Å", "Ge3": "2 Ge at 2.56 Å, 4 Hf at 2.74 Å and 2 Ti at 3.01 Å", "Ge4": "4 Ge at 2.63 Å, 2 Ti at 2.77 Å and 2 Hf at 2.85 Å"}, "shortest_distances_of_other_pairs_Å": {"Hf–Hf": 3.71, "Ti–Ti": 3.71}, "lowest_mixture_of_other_formulas": [{"formula": "Hf2Ti3Ge4", "space_group": "P2_1/c", "share_of_atoms": 0.5, "formation_energy_eV_per_atom": -0.816, "structure_is_from": "Alexandria"}, {"formula": "Ge", "share_of_atoms": 0.333}, {"formula": "HfGe2", "space_group": "Cmcm", "share_of_atoms": 0.167, "formation_energy_eV_per_atom": -0.479, "structure_is_from": "the Materials Project"}], "energy_above_that_mixture_meV_per_atom": 52}, "notes_on_the_results": {"notes": ["No lower state came from starting with parallel or opposed spins.", "Its electrons could fill whole bands, but these overlap the next by at least 0.72 eV."]}, "run_times": {"relaxation_and_ground_state": ["The learned potential PET-MAD, first guess at the structure, which DFT may not use (6 atoms): 12 s on 4 vCPUs (AMD EPYC).", "r²SCAN single point, 10 runs: from 11 s (6 atoms, 336 k-points, light settings) to 43 s (12 atoms, 160 k-points, spin-polarised, light settings) on 4 vCPUs, summing to 3.4 min.", "r²SCAN single point, 2 runs (12 atoms, spin-polarised, light settings): 15 s (192 k-points) and 39 s (168 k-points) on 16 vCPUs.", "r²SCAN relaxation (6 atoms, 384 k-points, 6 steps): 4 s on one H100 GPU.", "r²SCAN relaxation (6 atoms, 896 k-points, 5 steps): 27 s on 4 vCPUs (AMD EPYC 9R45).", "r²SCAN single point with band energies, 4 runs (6 atoms, 448 k-points): from 10 s (bands at 26 k-points) to 57 s (bands at 1,145 k-points) on 4 vCPUs, summing to 2.1 min.", "r²SCAN single point with density of states (6 atoms, 196 k-points, 1,568-point k-mesh for the density of states): 25 s on 4 vCPUs (Intel Xeon 6975P-C).", "r²SCAN+SOC single point with density of states (6 atoms, 196 k-points, 1,568-point k-mesh for the density of states): 4 s on one H100 GPU.", "Together these used 41 vCPU-minutes and 7 s of an H100."]}}